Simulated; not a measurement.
{"formula": "InGaS3", "space_group": "Cmc2_1", "property": "point defect", "of": {"defect": "interstitial H"}, "method": {"name": "r²SCAN+rVV10 supercell at one k-point, searched from several starting structures in PBEsol, corrected for its size, and set against HSE06's band edges", "program": "VASP 6.6.1, with our DFT code for the band edges and the permittivity, and pydefect 0.10.1 for the correction", "known_error": "This sort of defect wasn't checked systematically, but donors' levels deeper than 0.1 eV were 0.4 eV from measured ones on average, and anion vacancies' 0.6 eV; formation energies were 0.5 eV off for Schottky and Frenkel pairs, nearly all in halides, and a like calculation of neutral oxygen vacancies was 0.8 eV off."}, "notes": ["Charges from +1 to −1 were calculated, in a supercell of 50 atoms whose images lie 9.7 Å apart. There, at one mean-value k-point, away from Γ, VASP relaxed eleven defect structures with PBEsol, and then, with r²SCAN+rVV10, the best at each charge that the defect held. A relaxation stops, often at its first step in the second functional, once it is predicted to gain under 4 meV more in the first or 8 meV in the second, and that gain is counted. One that runs out of steps may have up to 50 meV left. The size correction (after Kumagai and Oba) uses a static permittivity of 6.7 to 12.6 by axis.", "Only its likeliest places were calculated, so a lower one may have been missed. Only the nearest neighbours are listed, so longer bonds may be left out. HSE06 often makes so wide a gap too narrow, by a few tenths of an eV or, in the widest, by over 2 eV, so levels may lie further from one edge or both than is given, and one just inside the true gap may be missed. The edges' error also passes into the formation energies of charged states, and of those with a shallow or localised carrier.", "The remaining notes are on the crystal's structure and ground state.", "The gap in r²SCAN+rVV10 is typically 20 to 30% too narrow, by our tests."], "caution": "Some of these results are doubtful; see the notes after them.", "structure": {"cell": {"a": 3.763, "b": 19.235, "c": 6.157}, "sites": [["In", "4a", 0, 0.1667, 0], ["Ga", "4a", 0, 0.3856, 0.0555], ["S", "4a", 0, 0.0646, 0.7064], ["S", "4a", 0, 0.2797, 0.2402], ["S", "4a", 0, 0.3969, 0.6948]], "relaxed_in": "r²SCAN+rVV10", "starting_structure": "a calculated one from the Materials Project"}, "values": {"host_band_gap_eV": 2.77, "stable_charges": null, "transition_levels": [{"charges": "+1/0", "above_valence_band_eV": null, "below_conduction_band_eV": null}, {"charges": "0/-1", "above_valence_band_eV": null, "below_conduction_band_eV": null}], "formation_energy_with_fermi_level_at_valence_band_top_eV": {"+1": -0.55, "0": null, "-1": 4.29}, "formation_energy_with_fermi_level_in_mid_gap_eV": null, "growth_for_these_energies": {"favours_the_defect": "most", "chemical_potentials_from_elements_at_0_K_eV": {"H": -0.71}, "in_equilibrium_with": ["H₂ gas at 1000 K and 1 bar"]}, "unpaired_electrons": {"+1": 0, "0": 1, "-1": 0}}, "ground_state": {"method": "r²SCAN+rVV10", "program": "our DFT code", "energy_above_hull_meV_per_atom": 0, "magnetic_order": "none"}, "notes_on_the_results": {"notes": ["Aligned by the mean electrostatic potential, HSE06's valence-band top lies 0.38 eV below r²SCAN+rVV10's, and its conduction-band bottom 0.14 eV above r²SCAN+rVV10's, whose gap is 2.26 eV with the supercell's settings. Unless it is said below, a deep level stays put while those edges move, so its depth changes by that edge's shift.", "The charges' crossing (+1/−1) lies 2.42 eV above the valence-band top.", "At a charge of +1, it has 1 S at 1.33 Å. At a charge of −1, it has 1 Ga at 1.64 Å. At a charge of 0 the defect has the localised electron. 40% of its orbital is on one In, with 29% in all on four S nearby. The In's 6 bonds to S, of 2.51 to 2.92 Å, lengthen by between 0.06 and 0.13 Å. Farther out, one H at 4.04 Å moves most, by 1.03 Å.", "The following capture's numbers are only for information, and aren't settled, since the energy of one of its two charges isn't. At a charge of 0 the defect can capture a hole from the valence-band top, which frees 2.32 eV. The atoms then move, by 3.0 amu^½ Å in mass-weighted distance, and give 0.42 eV to phonons, so the emission peaks at 1.90 eV. Of that relaxation, 0.12 eV is the correction for the cell's size, mostly for the ions' polarisation beyond it. The motion and its forces are only those within the cell. By the forces that set off that motion, the phonons' mean energy is 33 meV, and so the Huang–Rhys factor is 13. That makes the band 0.28 eV wide at half its height in the cold, and 0.37 eV at 300 K. The two states' parabolas cross 2.2 eV up, which is the classical barrier to capture without light. Any error in HSE06's gap passes into these energies.", "At a charge of 0 the electron is loosely trapped. In our tests such ones came out up to 1.1 eV deeper than in HSE06, so that charge's energy and levels aren't settled. That charge may be the lowest in mid-gap, so the energy there isn't settled.", "These numbers aren't settled, and are only for information. The charges that came out stable are +1, 0 and −1. With the Fermi level at the valence-band top, the formation energy came out at 1.77 eV at a charge of 0. A localised carrier's energy is from an orbital of the distorted cell without it, and moves with its band edge from r²SCAN to HSE06. Counted from the valence-band top, the runs put the level (+1/0) at 2.32 eV and the level (0/−1) at 2.52 eV. In mid-gap the formation energy came out at 0.84 eV.", "H₂ is taken as no richer than at 1000 K and 1 bar, and all else is at 0 K. Steam and hydrogen's other gaseous compounds are counted only as solids at 0 K, so in a crystal that hydrogen reduces easily the true formation energy is higher. With the Fermi level less than 0.55 eV above the valence-band top its energy is below zero, so it would form until it had pushed the Fermi level back."]}, "run_times": {"this_property": ["Our DFT code, r²SCAN single point, 2 runs (10 atoms): 9 s (40 k-points) and 22 s (200 k-points) on 4 vCPUs (AMD EPYC).", "Our DFT code, r²SCAN single point with band energies, 3 runs (10 atoms): from 12 s (40 k-points, bands at 14 k-points) to 25 s (40 k-points, bands at 63 k-points) on 4 vCPUs (AMD EPYC), summing to 50 s.", "Our DFT code, HSE06 single point with band energies (10 atoms, 48 k-points, bands at 4 k-points): 66 s on 16 vCPUs (AMD EPYC).", "Our DFT code, r²SCAN DFPT Γ-point phonons, permittivity and Born charges with their ground state (10 atoms, 60 k-points, further k-points of its own for the field's response): 38 s on 16 vCPUs (AMD EPYC).", "pydefect, finite-size charge corrections, 18 runs: 2 to 3 s each on 4 vCPUs (AMD EPYC), summing to 40 s.", "Its runs, timed or not, include those on the perfect crystal, and any on an element, but not those behind its hull of competing phases."]}}